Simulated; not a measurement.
{"subject": "Diffusion of one Ru adatom at an A step (with a square microfacet), with Mg in every third site of its edge, of Ru(0001)", "series": ["Ru adatoms at an A step (with a square microfacet) of Ru(0001), with a solute in its edge, in which the solute changes"], "substrate": "The cell has MgRu₁₀₇ and one adatom, in 8.07 × 19.12 Å at 90°, and is 24.5 Å high. It was cut from the hcp crystal (a = 2.691 Å in PBEsol, and r²SCAN+rVV10's c/a of 1.577), with close-packed rows along x, and its lowest 54 atoms are held. The slab is the vicinal (1 0 -1 8) face, whose straight steps have no kinks and lie only four or five rows apart. The added element's arrangement is a chosen model, and wasn't compared with others, such as mixed, clustered or misfitted ones. The clean slab was relaxed in each semilocal method, also from one random shake, which found nothing lower by over 0.02 eV. No other reconstruction was tried, whatever the real face does.", "method": {"PBEsol": "Plane-wave PAW in the DFT code, with a cutoff of 420 eV (the middle of a smooth one), 4 × 2 k-points shifted off Γ, Gaussian smearing of 0.15 eV extrapolated to zero, and a dipole correction. Spin is collinear, with a free moment. Each site and saddle is converged to 0.03 eV/Å on DFT's own forces, and each saddle's DFT curvature along its path is negative or nearly zero, unless a doubt says otherwise. Forces had an SCF tolerance of 1e-6 eV an atom, which is looser than the default. Each energy had the default, and the program's search for lower electronic states. In a magnetic slab that search keeps the order of the slab's moments.", "r²SCAN+rVV10": "Converged in the same way at its own lattice constant (+0.2%), with a cutoff of 450 eV. Its points began at PBEsol's, and it had no search of its own for other sites or paths.", "RPBE": "Converged in the same way at its own lattice constant (+1.6%), with a cutoff of 420 eV. Its points began at PBEsol's, and it had no search of its own for other sites or paths.", "search": "The learned potential PET-MAD-S v1.6.0 and then PET-OMAD-S v1.0.0, corrected to this case's 62 PBEsol points, proposed the structures. From 31 unlike places it found 14 sites and traced 11 paths between sites, and 6 exchanges with one surface atom, of which DFT followed the lowest if it came within about 0.6 eV of the hops. Every energy here is DFT's, but which sites a saddle joins, and the stability of each point in other directions, rest on that corrected potential.", "left_out": "The energies have no zero-point or thermal part, and no spin–orbit coupling. The cell is neutral, and the surface has no defects but those named."}, "known_errors": ["Against 5 measured barriers along steps, r²SCAN+rVV10's median error is 35% (0.27 eV), and against 10 measured Ehrlich–Schwoebel barriers it is 0.15 eV (120% of their mean size), with 0.68 eV the worst. PBEsol's are 39% and 136%, and RPBE's 30% and 98%. Always guessing the median measured value would err by 18% and 0.05 eV (44%), so both miss our marks. It was noticed afterwards that one measured descent probably counts from a trap at the step's brink. Counted so, r²SCAN+rVV10's median error falls to 0.10 eV (85%), which still misses. Real steps have kinks, at which descent can be easier. On flat faces, mostly of metals, r²SCAN+rVV10's barriers have a median error of 26% against 87 measurements, which misses our mark of 20%.", "Against 26 measured adsorption energies of metal atoms, nearly all on metals, r²SCAN+rVV10's median error is 26% (0.53 eV; always guessing the measured median gives 15%), and it binds too strongly in 21. That misses our mark of 10%.", "A harder search from other starts, begun on another potential, was made for 7 random cases of this sort (1 slower one had not ended, and may do worse). It changed none of 27 barriers by over 0.03 eV, and 1 more had a value in only one of the searches. Rearranged structures are only met by chance, and it met one over 0.1 eV below the usual search's lowest in none of those cases.", "In 4 random cases at steps, one more layer with a finer k-mesh and more vacuum changed barriers by a mean of 0.02 eV (4% of their mean size) and at most 0.05 eV, and adsorption energies by a mean of 0.01 eV (1% or less of their mean size) and at most 0.01 eV. It changed one case's Ehrlich–Schwoebel barriers by more, from +0.09 to -0.06 eV by a hop, and from -0.07 to -0.16 by exchange. Wider terraces weren't tried. "], "meanings": "An adsorption energy is from the clean slab and the free atom, and is negative where the atom binds. The terrace's hop runs along the step, between the first and second rows behind the edge's own. A barrier for descending counts from the lowest site at the brink, or from the terrace's if the brink has none. An Ehrlich–Schwoebel barrier is the descent's saddle less that of the terrace's hop. In an exchange the adatom takes the place of an atom of the edge, and pushes it out to the step's foot. Exchange on the terrace and along the foot isn't covered, though on some (100) faces it is the terrace's easier move.", "doubts": ["Some of these results are doubtful; see the notes after them."], "energies_eV": {"barrier for hopping along the step's foot": {"PBEsol": 1.79, "r²SCAN+rVV10": 1.491, "RPBE": 1.511}, "barrier for descending by a hop": {"PBEsol": 1.066, "r²SCAN+rVV10": 0.833, "RPBE": 0.84}, "barrier for descending by exchange": {"PBEsol": 0.547, "r²SCAN+rVV10": 0.424, "RPBE": 0.521}, "energy at the step's foot, from the terrace": {"PBEsol": -1.171, "r²SCAN+rVV10": -1.137, "RPBE": -0.937}, "adsorption energy at the step's foot": {"PBEsol": -7.446, "r²SCAN+rVV10": -6.386, "RPBE": -5.753}, "adsorption energy in the rearranged structure": {"PBEsol": -7.851}}, "agreement_between_methods": ["The barrier for hopping along the step's foot spans 0.299 eV among these 3 methods, or 19% of their mean size.", "They disagree on the sign of the Ehrlich–Schwoebel barrier, by exchange.", "The adsorption energy at the step's foot spans 1.693 eV among these 3 methods, or 26% of their mean size.", "Of descent by a hop and descent by exchange, descent by exchange is lower in PBEsol, r²SCAN+rVV10 and RPBE."], "rates_per_second": {"about": "At 25, 100, 250 and 400 °C, for crossing one copy of that saddle from the site that its barrier counts from, by transition-state theory with no tunnelling or recrossing. Every method takes PBEsol's prefactors, which treat the adatom alone, on a held slab, as a quantum harmonic oscillator. The prefactors haven't been checked against measurements, and an error of 0.1 eV in a barrier changes a rate 49-fold at 25 °C and 5.6-fold at 400 °C.", "hopping on the terrace": {"prefactor": "3.3e12, 3.3e12, 3.2e12, 3.2e12 (from vibrations of 3.5, 3.8 and 6.6 THz at the site, and 4.4 and 6.2 THz across the saddle)", "PBEsol": "2.3e-3, 2.5e0, 7.4e3, 6.2e5", "r²SCAN+rVV10": "1.6e1, 3.0e3, 1.2e6, 3.2e7", "RPBE": "1.5e-2, 1.1e1, 2.2e4, 1.4e6", "fastest_over_slowest": "7.1e3, 1.2e3, 1.6e2, 51"}, "hopping along the step's foot": {"prefactor": "5.8e12, 5.7e12, 5.7e12, 5.7e12 (from vibrations of 4.0, 4.0 and 6.2 THz at the site, and 2.9 and 6.1 THz across the saddle)", "PBEsol": "3.2e-18, 3.8e-12, 3.2e-5, 2.3e-1", "r²SCAN+rVV10": "3.6e-13, 4.2e-8, 2.5e-2, 3.9e1", "RPBE": "1.7e-13, 2.2e-8, 1.6e-2, 2.8e1", "fastest_over_slowest": "1.1e5, 1.1e4, 7.6e2, 1.7e2"}, "descending by a hop": {"prefactor": "4.3e12, 4.2e12, 4.2e12, 4.2e12 (from vibrations of 3.1, 3.3 and 6.7 THz at the site, and 2.8 and 5.9 THz across the saddle)", "PBEsol": "4.1e-6, 1.7e-2, 2.3e2, 4.4e4", "r²SCAN+rVV10": "3.5e-2, 2.4e1, 4.0e4, 2.4e6", "RPBE": "2.7e-2, 1.9e1, 3.4e4, 2.2e6", "fastest_over_slowest": "8.7e3, 1.4e3, 1.8e2, 56"}, "descending by exchange": {"prefactor": "3.3e12, 3.3e12, 3.2e12, 3.2e12 (assumed to be that for hopping on the terrace, so these rates may be tenfold off or more)", "PBEsol": "1.9e3, 1.3e5, 1.7e7, 2.6e8", "r²SCAN+rVV10": "2.2e5, 6.1e6, 2.7e8, 2.2e9", "RPBE": "5.1e3, 3.0e5, 3.1e7, 4.1e8", "fastest_over_slowest": "1.2e2, 46, 15, 8.3"}}, "sites_and_saddles_in_PBEsol": {"terrace site": {"nearest_neighbours_A": "2 Ru at 2.35, 1 Ru at 2.36", "distance_beyond_the_edge's_row_A": -2.98, "height_over_the_edge's_row_A": 1.75, "most_displaced_atom_of_the_slab": "Ru, by 0.15 Å", "adatom's_Bader_charge_e": -0.11, "adatom's_Hirshfeld_moment_muB": 0.0, "change_in_the_work_function_eV": -0.25, "atoms_around_the_adatom_A": "Ru 0.00 0.00 0.00; Ru -1.47 1.17 -1.41; Ru 1.47 1.17 -1.41; Ru 0.00 -1.31 -1.97; Mg 0.00 3.47 -0.61; Ru -2.69 -1.15 -1.99; Ru 2.70 -1.15 -1.99; Ru 0.00 0.82 -3.66"}, "saddle on the terrace": {"nearest_neighbours_A": "1 Ru at 2.27, 1 Ru at 2.30, 1 Ru at 2.60", "distance_beyond_the_edge's_row_A": -3.45, "height_over_the_edge's_row_A": 1.7, "most_displaced_atom_of_the_slab": "Ru, by 0.37 Å", "adatom's_Bader_charge_e": -0.07, "adatom's_Hirshfeld_moment_muB": 0.0, "change_in_the_work_function_eV": -0.22, "adatom's_rough_share_of_the_motion_along_the_path": 0.85, "atoms_around_the_adatom_A": "Ru 0.00 0.00 0.00; Ru 0.55 1.82 -1.25; Ru -1.05 -0.87 -1.84; Ru 1.74 -0.78 -1.76; Ru -2.30 1.56 -1.32; Ru 3.12 1.59 -1.32; Ru -0.94 1.25 -3.49; Ru 0.37 -3.01 -2.36; Ru -0.98 3.80 -0.90; Ru 1.73 1.28 -3.52; Ru 0.37 -1.00 -4.01"}, "site at the brink": {"energy_over_the_terrace_site_eV": 0.334, "nearest_neighbours_A": "2 Ru at 2.37, 1 Ru at 2.38", "distance_beyond_the_edge's_row_A": -0.69, "height_over_the_edge's_row_A": 1.78, "most_displaced_atom_of_the_slab": "Ru, by 0.16 Å", "adatom's_Bader_charge_e": -0.1, "adatom's_Hirshfeld_moment_muB": 0.0, "change_in_the_work_function_eV": -0.21, "atoms_around_the_adatom_A": "Ru 0.00 0.00 0.00; Ru 1.34 1.14 -1.58; Ru -1.34 1.14 -1.58; Ru 0.00 -1.26 -2.02; Ru 2.67 -1.13 -2.01; Ru -2.68 -1.13 -2.01; Ru 0.00 0.85 -3.72"}, "saddle of the descent by a hop": {"energy_over_the_terrace_site_eV": 1.401, "nearest_neighbours_A": "2 Ru at 2.31", "distance_beyond_the_edge's_row_A": 0.88, "height_over_the_edge's_row_A": 1.75, "most_displaced_atom_of_the_slab": "Ru, by 0.04 Å", "adatom's_Bader_charge_e": -0.03, "adatom's_Hirshfeld_moment_muB": 1.11, "cell's_moment_muB": 1.12, "change_in_the_work_function_eV": -0.22, "adatom's_rough_share_of_the_motion_along_the_path": 0.92, "atoms_around_the_adatom_A": "Ru 0.00 0.00 0.00; Ru 1.29 -0.48 -1.86; Ru -1.29 -0.48 -1.86; Ru 0.00 -2.65 -2.36; Ru 1.35 1.63 -3.46; Ru -1.36 1.63 -3.46; Ru 0.00 -0.68 -4.06"}, "saddle of the descent by exchange": {"energy_over_the_terrace_site_eV": 0.881, "nearest_neighbours_A": "1 Ru at 2.29, 1 Ru at 2.41, 1 Ru at 2.42, 1 Mg at 2.69", "distance_beyond_the_edge's_row_A": -0.55, "height_over_the_edge's_row_A": 0.95, "most_displaced_atom_of_the_slab": "Ru, by 1.56 Å, with its neighbours 1 Ru at 2.29, 1 Ru at 2.35, 1 Ru at 2.40 Å", "adatom's_Bader_charge_e": -0.36, "adatom's_Hirshfeld_moment_muB": 0.36, "cell's_moment_muB": 0.51, "change_in_the_work_function_eV": -0.02, "adatom's_rough_share_of_the_motion_along_the_path": 0.61, "atoms_around_the_adatom_A": "Ru 0.00 0.00 0.00; Ru -0.91 2.05 -0.47; Ru 1.32 -1.58 -1.25; Ru -1.47 -1.47 -1.24; Mg 2.49 0.94 -0.40; Ru -2.88 0.71 -0.80; Ru 1.25 0.56 -2.88; Ru -1.38 0.56 -2.85; Ru -0.01 2.87 -2.47; Ru -0.06 -1.74 -3.41; Ru -0.06 -3.73 -1.77"}, "site at the step's foot": {"energy_over_the_terrace_site_eV": -1.171, "nearest_neighbours_A": "2 Ru at 2.45, 2 Ru at 2.56, 1 Ru at 2.61", "distance_beyond_the_edge's_row_A": 2.27, "height_over_the_edge's_row_A": -0.05, "most_displaced_atom_of_the_slab": "Ru, by 0.07 Å", "adatom's_Bader_charge_e": -0.05, "adatom's_Hirshfeld_moment_muB": 0.0, "change_in_the_work_function_eV": -0.06, "atoms_around_the_adatom_A": "Ru 0.00 0.00 0.00; Ru -1.41 -0.15 -2.00; Ru 1.41 -0.15 -2.00; Ru 1.26 -2.18 -0.44; Ru -1.26 -2.18 -0.44; Ru 0.00 2.12 -1.52; Ru 0.00 -2.45 -2.58; Ru 2.70 2.13 -1.57; Ru -2.70 2.13 -1.57; Ru 0.00 1.07 -3.93"}, "saddle along the step's foot": {"energy_over_the_terrace_site_eV": 0.619, "nearest_neighbours_A": "1 Ru at 2.31, 1 Ru at 2.39, 1 Ru at 2.55", "distance_beyond_the_edge's_row_A": 3.05, "height_over_the_edge's_row_A": -0.22, "most_displaced_atom_of_the_slab": "Ru, by 0.15 Å", "adatom's_Bader_charge_e": -0.27, "adatom's_Hirshfeld_moment_muB": 0.0, "change_in_the_work_function_eV": -0.07, "adatom's_rough_share_of_the_motion_along_the_path": 0.87, "atoms_around_the_adatom_A": "Ru 0.00 0.00 0.00; Ru -0.25 -1.02 -2.05; Ru 1.23 1.40 -1.49; Ru -1.59 1.33 -1.48; Mg -0.19 -2.93 0.03; Ru 2.50 -0.92 -2.00; Ru -2.91 -0.93 -2.01; Ru -0.19 3.64 -1.06; Ru 2.57 -3.03 -0.44; Ru 1.15 0.29 -3.93"}, "rearranged structure": {"energy_over_the_terrace_site_eV": -1.577, "nearest_neighbours_A": "1 Ru at 2.52, 1 Ru at 2.54, 2 Ru at 2.57, 2 Ru at 2.68, 1 Ru at 2.70, 1 Mg at 2.82", "distance_beyond_the_edge's_row_A": -0.02, "height_over_the_edge's_row_A": 0.05, "most_displaced_atom_of_the_slab": "Mg, by 2.63 Å, with its neighbours 2 Ru at 2.74, 1 Ru at 2.77, 2 Ru at 2.82 Å", "adatom's_Bader_charge_e": -0.33, "adatom's_Hirshfeld_moment_muB": 0.0, "change_in_the_work_function_eV": -0.12, "atoms_around_the_adatom_A": "Ru 0.00 0.00 0.00; Ru -1.34 -0.17 -2.13; Ru 1.35 -0.17 -2.14; Ru -1.34 -2.14 -0.49; Ru 1.36 -2.13 -0.49; Ru 0.03 2.13 -1.63; Ru -2.68 0.00 0.00; Ru 2.70 0.03 -0.01; Mg -1.34 2.37 0.73; Ru 0.01 -2.45 -2.66; Ru 2.70 2.13 -1.62; Ru -2.71 2.13 -1.63; Ru 0.01 1.06 -4.03"}}, "clean_surface": {"work_function_eV": {"PBEsol": 4.71, "r²SCAN+rVV10": 4.69, "RPBE": 4.43}, "largest_Hirshfeld_moment_of_an_atom_muB": {"PBEsol": 0.0, "r²SCAN+rVV10": 1.01, "RPBE": 0.0}}, "free_atom": {"moment_muB": {"PBEsol": 4.0, "r²SCAN+rVV10": 4.0, "RPBE": 4.0}}, "notes_on_the_results": {"doubts": ["The search met a structure in which the atom has gone beneath the surface, or displaced or reacted with its atoms, and which is 0.41 eV lower in PBEsol. So any barriers are those of a metastable adatom, and the barrier to that structure, which wasn't calculated, may be lower.", "For the saddle on the terrace, the program warned in r²SCAN+rVV10 that it couldn't confirm the electronic state as the lowest.", "The clean slab is magnetic in r²SCAN+rVV10 (up to 1.01 μB on an atom), but not in PBEsol and RPBE. That magnetism may be an error of the functional, which its values then carry."]}, "run_times": ["r²SCAN+rVV10 relaxation of a bulk metal in the DFT code (2 atoms): 12 s on 8 vCPUs (AMD EPYC).", "r²SCAN+rVV10 relaxation of a clean slab (108 atoms): 5,628 s on 16 vCPUs (AMD EPYC).", "PBEsol relaxation of a bulk metal in the DFT code (2 atoms): 8 s on 8 vCPUs (AMD EPYC).", "PBEsol relaxation of a clean slab, 2 runs (108 atoms): 390 to 827 s each on 16 vCPUs (AMD EPYC).", "search for sites and paths on the learned potential PET-MAD-S v1.6.0 (109 atoms): 1,278 s on 8 vCPUs (AMD EPYC).", "PBEsol single points that steer the search in the DFT code, 13 runs (109 atoms): 300 to 983 s each on 16 vCPUs (AMD EPYC, Intel Xeon).", "search for sites and paths on the learned potential PET-OMAD-S v1.0.0, corrected to the DFT points so far (109 atoms): 539 s on 16 vCPUs (AMD EPYC).", "search for sites and paths on the learned potential PET-OMAD-S v1.0.0, corrected to the DFT points so far, 4 runs (109 atoms): 403 to 457 s each on 8 vCPUs (AMD EPYC, Intel Xeon).", "PBEsol points that settle a minimum, and its search for lower states, in the DFT code, 5 runs (109 atoms): 822 to 2,977 s each on 16 vCPUs (AMD EPYC, Intel Xeon).", "PBEsol points that settle a saddle, and its search for lower states, in the DFT code, 5 runs (109 atoms): 1,540 to 2,180 s each on 16 vCPUs (AMD EPYC).", "PBEsol single point of a clean slab, with the search for lower states, in the DFT code (108 atoms): 711 s on 16 vCPUs (AMD EPYC).", "PBEsol states of a free atom in the DFT code (1 atoms): 14 s on 8 vCPUs (AMD EPYC).", "PBEsol single points for the adatom's vibrations in the DFT code, 6 runs (109 atoms): 391 to 1,628 s each on 16 vCPUs (AMD EPYC, Intel Xeon).", "r²SCAN+rVV10 single point of a clean slab, with the search for lower states, in the DFT code (108 atoms): 5,929 s on 16 vCPUs (AMD EPYC).", "r²SCAN+rVV10 states of a free atom in the DFT code (1 atoms): 40 s on 8 vCPUs (AMD EPYC).", "r²SCAN+rVV10 points that settle a minimum, and its search for lower states, in the DFT code, 3 runs (109 atoms): 2,056 to 6,190 s each on 32 vCPUs (AMD EPYC, Intel Xeon).", "r²SCAN+rVV10 points that settle a saddle, and its search for lower states, in the DFT code, 5 runs (109 atoms): 5,490 to 12,041 s each on 32 vCPUs (AMD EPYC, Intel Xeon).", "RPBE relaxation of a bulk metal in the DFT code (2 atoms): 8 s on 8 vCPUs (AMD EPYC).", "RPBE relaxation of a clean slab, 2 runs (108 atoms): 677 to 683 s each on 16 vCPUs (AMD EPYC, Intel Xeon).", "RPBE single point of a clean slab, with the search for lower states, in the DFT code (108 atoms): 681 s on 16 vCPUs (AMD EPYC).", "RPBE states of a free atom in the DFT code (1 atoms): 16 s on 8 vCPUs (AMD EPYC).", "RPBE points that settle a minimum, and its search for lower states, in the DFT code, 3 runs (109 atoms): 981 to 1,556 s each on 16 vCPUs (AMD EPYC, Intel Xeon).", "RPBE points that settle a saddle, and its search for lower states, in the DFT code, 5 runs (109 atoms): 804 to 2,222 s each on 16 vCPUs (AMD EPYC, Intel Xeon)."]}